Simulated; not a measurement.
{"molecule": "MoSCl3", "what": "How trichlorosulfidomolybdenum ionises, takes up an electron and breaks into ions, in the gas", "formula": "Cl3MoS", "about": "Each species is calculated as one molecule in vacuum, in its lowest form found. Molecules are chosen to fill series, and some have never been made.", "series": ["The ions of MoSClₙ, in the gas", "Ions by the loss of S from MoSClₙ, in the gas", "Ions by the loss of Cl from MoSClₙ, in the gas"], "method": {"program": "PySCF 2.15.1, with density fitting. Our own code converges most of its orbitals, by direct minimisation, moves the atoms, and does some of its sums in a faster order.", "structures": "Relaxed in ωB97X-D3(BJ) and def2-TZVP (def2-SVP on C and H past 12 atoms), with core potentials beyond Kr, and with diffuse s and p functions for an anion. Differences of its forces gave the harmonic vibrations. Hirshfeld's charges and spins rest on spherical, spin-restricted Hartree–Fock atoms in their ground configurations, with fractional fillings.", "search": "A neutral's shapes, conformers and spins were searched with the learned potential OrbMol-v2, and then with DFT. Each ion was relaxed in its likely spins, first in def2-SVP, from the neutral's structure, from forms that the potential proposed and, with up to 8 atoms, from stretched and bent ones. It's the lowest form that any start reached, even if its bonds changed. Other isomers weren't searched for, and may lie lower.", "energies": "Differences of single points on those structures, with all electrons and scalar relativity (X2C), in x2c-TZVPPall with diffuse s, p and d functions (on H, x2c-TZVPall with a diffuse s). Each electronic state is the lowest found in ωB97X-D3(BJ), and the other methods start from it. Open shells are unrestricted, and so is a singlet where that was found to lower it. The main method is ωB97M-V, whose VV10 term is added after convergence, and B2GP-PLYP is a double hybrid. Each species has the spin that is lowest in ωB97M-V, unless all three other functionals put another lower. PBE0, and r²SCAN more so, tend to spread a hole or an extra electron too widely, which makes such ions too stable. An anion counts only if it holds its electron, in ωB97M-V and at its own structure, since the energy of one that doesn't depends on the basis.", "CCSD(T)": "On BHandHLYP's determinant of the same state, in x2c-QZVPPall with diffuse s to f functions (on H, x2c-TZVPPall with diffuse s and p). The empty orbitals are cut to the natural ones with fillings over about 10⁻⁴, and MP2 adds the rest. The valence is correlated, with the outer core of groups 1 to 12 and the filled d shell of groups 13 and 14. It isn't extrapolated to a complete basis.", "shared_terms": "Every method's value includes the same spin–orbit shift, from two-component X2C with Boettger's screening, in a split-valence basis, with 30% exact and 70% non-collinear Slater exchange, whose spin part is scaled where a transition metal's spin would otherwise change. In tests that scaling itself lowered a state by up to 0.14 eV (2% of an ionisation energy), and which states had it isn't recorded. The shift can also miss much of a degenerate level's lowering, which matters most in small radicals of heavy metals. Adiabatic values and thresholds are for 0 K, with the same unscaled zero-point energies. Vertical ones have none. An affinity is positive where the anion lies below the neutral.", "neutrals_whose_search_was_refined_in_PBE0-D3(BJ)_in_dft": ["MoCl3"]}, "checks_against_measurements": ["On 24 measured vertical ionisation energies of transition metals' compounds (d⁰ and d¹⁰ halides and oxides, metallocenes and two carbonyls), ωB97M-V is off by a mean of 0.22 eV (2.3%), which passes the limit of 5% that was set beforehand, as do its trends. It had no case like this one, so this counts as unchecked.", "On 23 measured adiabatic ionisation energies of transition metals' compounds (small oxides, carbonyls, Cp compounds and three monofluorides), ωB97M-V is off by a mean of 0.22 eV (2.9%), which passes the limit of 5% that was set beforehand, as do its trends. It had no case like this one, so this counts as unchecked.", "On 36 measured adiabatic electron affinities of transition metals' compounds (mostly oxides and carbonyls, with only two halides), ωB97M-V is off by a mean of 0.20 eV (9.8%), which passes the limit of 12% that was set beforehand, as do its trends. It had no case like this one, so this counts as unchecked.", "On 14 measured vertical detachment energies (two thirds of them of metal halides' closed-shell anions), ωB97M-V is off by a mean of 0.13 eV (2.7%), but that is too few to judge. It gave no value for 1 more. Its mean signed error is -2.0%, and its largest is 0.22 eV. Its differences between related molecules are 17% off, and 5 of the 5 that are clearly not zero have the right sign. The other methods' mean errors are PBE0-D3(BJ) 11.1% on 14, r²SCAN-D4 15.0% on 14, B2GP-PLYP-D3(BJ) 5.4% on 14, CCSD(T) 1.2% on 14.", "On 16 measured thresholds of dissociative ionisation (of halomethanes, three hydrides and three carbonyls), ωB97M-V is off by a mean of 0.25 eV (2.1%), which passes the limit of 3% that was set beforehand, as do its trends. It had no case like this one, so this counts as unchecked.", "Vertical affinities and the other thresholds have no check of their own."], "check_of_the_search": "120 of these molecules, of up to 25 atoms, were drawn at random and calculated again from other starts, with twice the search. Of 63 main-group ones, 59 kept their ionisation energies and adiabatic affinity within 0.05 eV (about 0.5% of an ionisation energy), and in 1 a value changed by over 0.2 eV or only one search found the ion. Of 57 with a transition metal, 54 kept their ionisation energies and adiabatic affinity within 0.05 eV (about 0.5% of an ionisation energy), and in none a value changed by over 0.2 eV or only one search found the ion.", "check_in_a_second_code": "Psi4 1.11 repeated ωB97M-V's single points for 56 small molecules drawn at random, from its own first guess and with no search for the electronic state. Of 99 adiabatic ionisation energies and affinities, 88 agree within 0.02 eV (about 0.2% of an ionisation energy, or 1% of an affinity), and 9 differ by over 0.1 eV. In 8 of those Psi4's total energies are the higher, as they would be if it stopped in a higher state. The median difference is 0.3 meV. ", "doubts": ["Some of these results are doubtful; see the notes after them."], "ionisation": {"vertical_ionisation_energy": {"eV": {"ωB97M-V": 8.6, "PBE0-D3(BJ)": 8.44, "r²SCAN-D4": 8.18, "B2GP-PLYP-D3(BJ)": 7.95, "CCSD(T)": 8.29}, "agreement": "They agree on its sign, and span 0.65 eV (8% of ωB97M-V's).", "of_which_eV": {"spin–orbit": 0.0}}, "adiabatic_ionisation_energy": {"eV": {"ωB97M-V": 8.37, "PBE0-D3(BJ)": 8.23, "r²SCAN-D4": 8.05, "B2GP-PLYP-D3(BJ)": 7.86, "CCSD(T)": 8.16}, "agreement": "They agree on its sign, and span 0.51 eV (6% of ωB97M-V's).", "of_which_eV": {"zero-point": 0.03, "spin–orbit": 0.0}}, "the_ion's_relaxation_from_the_neutral's_structure_in_ωB97M-V_eV": -0.26, "the_orbital_that_is_emptied_in_ωB97M-V": {"percent_on": {"Mo 4d": 58, "Cl 3p": 29, "S 3p": 9}, "rms_radius_Å": 1.7, "without_that_electron_it_is_a": "singlet"}}, "attachment": {"vertical_electron_affinity": {"eV": {"ωB97M-V": 2.86, "PBE0-D3(BJ)": 2.75, "r²SCAN-D4": 2.56, "B2GP-PLYP-D3(BJ)": 2.5, "CCSD(T)": 2.65}, "agreement": "They agree on its sign, and span 0.36 eV (13% of ωB97M-V's).", "of_which_eV": {"spin–orbit": 0.0}}, "adiabatic_electron_affinity": {"eV": {"ωB97M-V": 3.27, "PBE0-D3(BJ)": 3.1, "r²SCAN-D4": 2.95, "B2GP-PLYP-D3(BJ)": 2.9, "CCSD(T)": 3.08}, "agreement": "They agree on its sign, and span 0.37 eV (11% of ωB97M-V's).", "of_which_eV": {"zero-point": 0.02, "spin–orbit": 0.0}}, "anion's_vertical_detachment_energy": {"eV": {"ωB97M-V": 3.51, "PBE0-D3(BJ)": 3.35, "r²SCAN-D4": 3.11, "B2GP-PLYP-D3(BJ)": 3.25, "CCSD(T)": 3.24}, "agreement": "They agree on its sign, and span 0.40 eV (11% of ωB97M-V's).", "of_which_eV": {"spin–orbit": -0.03}}, "the_ion's_relaxation_from_the_neutral's_structure_in_ωB97M-V_eV": -0.39, "the_extra_electron's_orbital_in_the_relaxed_anion_in_ωB97M-V": {"percent_on": {"Mo 4d": 62, "Cl 3p": 21, "S 3p": 13}, "rms_radius_Å": 1.7, "without_that_electron_it_is_a": "doublet"}}, "breaking": {"a_threshold_is": "The least energy that an electron has to bring, for two parts at rest in their lowest forms. An ion can appear later than that, since no barrier or rate of breaking is calculated, and attachment happens only at the molecule's resonances, which aren't calculated either. A negative threshold means that the step gives out energy. To break a bond into neutrals or an ion pair, an electron usually has to excite the molecule first, which can take several eV more than the energy given. Only the breaks that are listed were calculated, and another, such as one within a ligand or the loss of H2 or HX, may need less.", "breaks": [{"parts": [{"species": "MoCl3", "name": "molybdenum trichloride", "spins": {"MoCl3": "quartet", "MoCl3⁺": "triplet", "MoCl3⁻": "quintet"}, "in_ωB97M-V_eV": {"adiabatic ionisation energy": 9.11, "adiabatic electron affinity": 2.52}}, {"species": "S", "name": "sulfur atom", "spins": {"S": "triplet", "S⁺": "quartet", "S⁻": "doublet"}, "in_ωB97M-V_eV": {"adiabatic ionisation energy": 10.38, "adiabatic electron affinity": 2.13}}], "thresholds": [{"bond dissociation energy at 0 K": "MoSCl3 → MoCl3 + S", "eV": {"ωB97M-V": 3.76, "PBE0-D3(BJ)": 3.96, "r²SCAN-D4": 4.33, "B2GP-PLYP-D3(BJ)": 4.42, "CCSD(T)": 4.11}, "agreement": "They agree on its sign, and span 0.66 eV (18% of ωB97M-V's).", "of_which_eV": {"zero-point": -0.06, "spin–orbit": 0.0}}, {"dissociative ionisation": "e⁻ + MoSCl3 → MoCl3⁺ + S + 2 e⁻", "eV": {"ωB97M-V": 12.87, "PBE0-D3(BJ)": 12.93, "r²SCAN-D4": 13.1, "B2GP-PLYP-D3(BJ)": 13.28, "CCSD(T)": 13.09}, "agreement": "They agree on its sign, and span 0.41 eV (3% of ωB97M-V's).", "of_which_eV": {"zero-point": -0.05, "spin–orbit": -0.01}, "dissociation_energy_of_MoSCl3⁺_into_these_in_ωB97M-V_eV": 4.49}, {"dissociative ionisation": "e⁻ + MoSCl3 → MoCl3 + S⁺ + 2 e⁻", "eV": {"ωB97M-V": 14.14, "PBE0-D3(BJ)": 14.36, "r²SCAN-D4": 14.7, "B2GP-PLYP-D3(BJ)": 14.68, "CCSD(T)": 14.36}, "agreement": "They agree on its sign, and span 0.56 eV (4% of ωB97M-V's).", "of_which_eV": {"zero-point": -0.06, "spin–orbit": 0.0}, "dissociation_energy_of_MoSCl3⁺_into_these_in_ωB97M-V_eV": 5.77}, {"dissociative attachment": "e⁻ + MoSCl3 → MoCl3⁻ + S", "eV": {"ωB97M-V": 1.24, "PBE0-D3(BJ)": 1.56, "r²SCAN-D4": 2.02, "B2GP-PLYP-D3(BJ)": 2.02, "CCSD(T)": 1.62}, "agreement": "They agree on its sign, and span 0.78 eV (63% of ωB97M-V's).", "of_which_eV": {"zero-point": -0.08, "spin–orbit": 0.0}, "dissociation_energy_of_MoSCl3⁻_into_these_in_ωB97M-V_eV": 4.5}, {"dissociative attachment": "e⁻ + MoSCl3 → MoCl3 + S⁻", "eV": {"ωB97M-V": 1.63, "PBE0-D3(BJ)": 1.89, "r²SCAN-D4": 2.2, "B2GP-PLYP-D3(BJ)": 2.42, "CCSD(T)": 2.08}, "agreement": "They agree on its sign, and span 0.79 eV (48% of ωB97M-V's).", "of_which_eV": {"zero-point": -0.06, "spin–orbit": -0.02}, "dissociation_energy_of_MoSCl3⁻_into_these_in_ωB97M-V_eV": 4.9}, {"ion pair": "e⁻ + MoSCl3 → MoCl3⁺ + S⁻ + e⁻", "eV": {"ωB97M-V": 10.74, "PBE0-D3(BJ)": 10.86, "r²SCAN-D4": 10.97, "B2GP-PLYP-D3(BJ)": 11.27, "CCSD(T)": 11.06}, "agreement": "They agree on its sign, and span 0.53 eV (5% of ωB97M-V's).", "of_which_eV": {"zero-point": -0.05, "spin–orbit": -0.03}}]}, {"parts": [{"species": "MoSCl2", "name": "dichlorosulfidomolybdenum", "spins": {"MoSCl2": "triplet", "MoSCl2⁺": "doublet", "MoSCl2⁻": "quartet"}, "in_ωB97M-V_eV": {"adiabatic ionisation energy": 8.83, "adiabatic electron affinity": 2.57}}, {"species": "Cl", "name": "chlorine atom", "spins": {"Cl": "doublet", "Cl⁺": "triplet", "Cl⁻": "singlet"}, "in_ωB97M-V_eV": {"adiabatic ionisation energy": 12.99, "adiabatic electron affinity": 3.59}}], "thresholds": [{"bond dissociation energy at 0 K": "MoSCl3 → MoSCl2 + Cl", "eV": {"ωB97M-V": 3.28, "PBE0-D3(BJ)": 3.39, "r²SCAN-D4": 3.59, "B2GP-PLYP-D3(BJ)": 3.65, "CCSD(T)": 3.36}, "agreement": "They agree on its sign, and span 0.37 eV (11% of ωB97M-V's).", "of_which_eV": {"zero-point": -0.04, "spin–orbit": -0.04}}, {"dissociative ionisation": "e⁻ + MoSCl3 → MoSCl2⁺ + Cl + 2 e⁻", "eV": {"ωB97M-V": 12.11, "PBE0-D3(BJ)": 12.13, "r²SCAN-D4": 12.15, "B2GP-PLYP-D3(BJ)": 12.24, "CCSD(T)": 12.04}, "agreement": "They agree on its sign, and span 0.20 eV (2% of ωB97M-V's).", "of_which_eV": {"zero-point": -0.03, "spin–orbit": -0.04}, "dissociation_energy_of_MoSCl3⁺_into_these_in_ωB97M-V_eV": 3.73}, {"dissociative ionisation": "e⁻ + MoSCl3 → MoSCl2 + Cl⁺ + 2 e⁻", "eV": {"ωB97M-V": 16.26, "PBE0-D3(BJ)": 16.36, "r²SCAN-D4": 16.62, "B2GP-PLYP-D3(BJ)": 16.53, "CCSD(T)": 16.26}, "agreement": "They agree on its sign, and span 0.36 eV (2% of ωB97M-V's).", "of_which_eV": {"zero-point": -0.04, "spin–orbit": -0.01}, "dissociation_energy_of_MoSCl3⁺_into_these_in_ωB97M-V_eV": 7.89}, {"dissociative attachment": "e⁻ + MoSCl3 → MoSCl2⁻ + Cl", "eV": {"ωB97M-V": 0.71, "PBE0-D3(BJ)": 0.9, "r²SCAN-D4": 1.21, "B2GP-PLYP-D3(BJ)": 1.24, "CCSD(T)": 0.92}, "agreement": "They agree on its sign, and span 0.53 eV (75% of ωB97M-V's).", "of_which_eV": {"zero-point": -0.06, "spin–orbit": -0.04}, "dissociation_energy_of_MoSCl3⁻_into_these_in_ωB97M-V_eV": 3.97}, {"dissociative attachment": "e⁻ + MoSCl3 → MoSCl2 + Cl⁻", "eV": {"ωB97M-V": -0.31, "PBE0-D3(BJ)": -0.13, "r²SCAN-D4": 0.02, "B2GP-PLYP-D3(BJ)": 0.14, "CCSD(T)": -0.17}, "agreement": "They disagree on its sign, and span 0.45 eV (145% of ωB97M-V's).", "of_which_eV": {"zero-point": -0.04, "spin–orbit": 0.0}, "dissociation_energy_of_MoSCl3⁻_into_these_in_ωB97M-V_eV": 2.96}, {"ion pair": "e⁻ + MoSCl3 → MoSCl2⁺ + Cl⁻ + e⁻", "eV": {"ωB97M-V": 8.52, "PBE0-D3(BJ)": 8.61, "r²SCAN-D4": 8.58, "B2GP-PLYP-D3(BJ)": 8.74, "CCSD(T)": 8.52}, "agreement": "They agree on its sign, and span 0.22 eV (3% of ωB97M-V's).", "of_which_eV": {"zero-point": -0.03, "spin–orbit": 0.0}}]}], "notes": ["In ωB97M-V the lowest dissociative ionisation here is e⁻ + MoSCl3 → MoSCl2⁺ + Cl + 2 e⁻, at 12.11 eV. It's the lowest in the other methods too.", "In ωB97M-V the lowest dissociative attachment here is e⁻ + MoSCl3 → MoSCl2 + Cl⁻, at -0.31 eV. It's the lowest in the other methods too."]}, "structures": [{"species": "MoSCl3", "spin": "doublet", "⟨S²⟩_in_ωB97M-V": 0.76, "starts_relaxed": {"by the learned potential": 16, "by DFT": 5}, "in_ωB97X-D3(BJ)": {"parts": [{"part": "Mo", "count": 1, "Hirshfeld_charge_e": 0.59, "Hirshfeld_spin": 0.79}, {"part": "S", "count": 1, "distances_Å": {"Mo–S": 2.054}, "Hirshfeld_charge_e": -0.13, "Hirshfeld_spin": -0.01}, {"part": "Cl", "count": 2, "distances_Å": {"Mo–Cl": 2.234}, "Hirshfeld_charge_e": -0.16, "Hirshfeld_spin": 0.1}, {"part": "Cl", "count": 1, "distances_Å": {"Mo–Cl": 2.225}, "Hirshfeld_charge_e": -0.14, "Hirshfeld_spin": 0.03}], "angles_degrees": {"Cl–Mo–Cl": [102, 111], "Cl–Mo–S": [107, 117]}, "zero_point_energy_eV": 0.154, "harmonic_wavenumbers_cm⁻¹": "51 93 116 132 158 414 433 456 632", "atoms_Å": "Mo 0.000 0.000 0.000; S -0.309 1.652 -1.181; Cl -1.292 0.224 1.808; Cl 2.104 -0.446 0.569; Cl -0.948 -1.743 -1.026"}}, {"species": "MoSCl3⁺", "spin": "singlet", "spins_relaxed": ["singlet", "triplet"], "starts_relaxed": {"by the learned potential": 26, "by DFT": 10}, "in_ωB97X-D3(BJ)": {"parts": [{"part": "Mo", "count": 1, "Hirshfeld_charge_e": 0.74}, {"part": "S", "count": 1, "distances_Å": {"Mo–S": 2.021}, "Hirshfeld_charge_e": 0.12}, {"part": "Cl", "count": 3, "distances_Å": {"Mo–Cl": 2.163}, "Hirshfeld_charge_e": 0.04}], "angles_degrees": {"Cl–Mo–Cl": [111, 112], "Cl–Mo–S": [107]}, "zero_point_energy_eV": 0.184, "harmonic_wavenumbers_cm⁻¹": "127 128 158 183 184 467 517 517 679", "atoms_Å": "Mo 0.000 0.000 0.000; S -0.128 1.640 -1.175; Cl -1.151 0.405 1.786; Cl 2.094 -0.302 0.451; Cl -0.817 -1.660 -1.121"}}, {"species": "MoSCl3⁻", "spin": "triplet", "⟨S²⟩_in_ωB97M-V": 2.01, "spins_relaxed": ["singlet", "triplet"], "electronic_energies_of_other_low_spins_over_this_one_eV": {"singlet": {"ωB97M-V": 0.31, "PBE0-D3(BJ)": 0.32, "r²SCAN-D4": 0.33, "B2GP-PLYP-D3(BJ)": 0.31, "note": "This is a mixture of spins (⟨S²⟩ is 1.00 in ωB97M-V), so the pure singlet's gap may differ much. It's probably about twice as large."}}, "starts_relaxed": {"by the learned potential": 44, "by DFT": 18}, "in_ωB97X-D3(BJ)": {"parts": [{"part": "Mo", "count": 1, "Hirshfeld_charge_e": 0.42, "Hirshfeld_spin": 1.59}, {"part": "S", "count": 1, "distances_Å": {"Mo–S": 2.113}, "Hirshfeld_charge_e": -0.42, "Hirshfeld_spin": 0.09}, {"part": "Cl", "count": 3, "distances_Å": {"Mo–Cl": 2.317}, "Hirshfeld_charge_e": -0.33, "Hirshfeld_spin": 0.11}], "angles_degrees": {"Cl–Mo–Cl": [105], "Cl–Mo–S": [114]}, "zero_point_energy_eV": 0.135, "harmonic_wavenumbers_cm⁻¹": "64 67 116 132 132 350 378 378 560", "atoms_Å": "Mo 0.000 0.000 0.000; S -0.027 1.640 -1.333; Cl -1.210 0.366 1.942; Cl 2.128 -0.582 0.707; Cl -0.883 -1.941 -0.905"}}], "notes_on_the_results": {"doubts": ["ωB97M-V is 0.45 eV from CCSD(T) for e⁻ + MoSCl3 → MoCl3 + S⁻ (and over 0.35 eV for 2 more thresholds), so the main value is unsure.", "CCSD(T) is unsure, since its triples move it by 1.06 eV for e⁻ + MoSCl3 → MoCl3⁻ + S (and over 0.6 eV for 4 more thresholds).", "In the reference determinant of B2GP-PLYP-D3(BJ), MoSCl2 is a mixture of spins (⟨S²⟩ is 2.22, against 2.00 for a pure triplet), which makes B2GP-PLYP-D3(BJ) less sure.", "In the reference determinant of B2GP-PLYP-D3(BJ), MoSCl2⁺ is a mixture of spins (⟨S²⟩ is 1.01, against 0.75 for a pure doublet), which makes B2GP-PLYP-D3(BJ) less sure.", "In the reference determinant of B2GP-PLYP-D3(BJ), MoSCl3 at the anion's structure is a mixture of spins (⟨S²⟩ is 0.98, against 0.75 for a pure doublet), which makes B2GP-PLYP-D3(BJ) less sure."]}, "run_times": ["search over shapes, conformers and spins, with the learned potential OrbMol-v2, 2 runs (4 to 5 atoms): 13 to 18 s each on 4 vCPUs (AMD EPYC).", "ωB97X-D3(BJ) relaxations of a neutral species, with its vibrations, and its single points in four functionals and with spin–orbit coupling, and its ions at that structure, its Hartree–Fock orbitals and its dipole in small fields, in PySCF (5 atoms): 980 s on 8 vCPUs (AMD EPYC).", "CCSD(T) in a quadruple-zeta basis, in PySCF, 18 runs (4 to 5 atoms): 325 to 10,993 s each on 16 vCPUs (AMD EPYC, Intel Xeon).", "search over the ions' shapes, conformers and spins, with the learned potential OrbMol-v2, 3 runs (4 to 5 atoms): 19 to 31 s each on 4 vCPUs (AMD EPYC, Intel Xeon).", "ωB97X-D3(BJ) relaxations of a cation, with its vibrations, and its single points in four functionals and with spin–orbit coupling, in PySCF (5 atoms): 670 s on 8 vCPUs (AMD EPYC).", "ωB97X-D3(BJ) relaxations of an anion, with its vibrations, and its single points in four functionals and with spin–orbit coupling, in PySCF (5 atoms): 1,456 s on 8 vCPUs (AMD EPYC).", "ωB97X-D3(BJ) relaxations of a neutral species, with its vibrations, and its single points in four functionals and with spin–orbit coupling, and its ions at that structure, its Hartree–Fock orbitals and its dipole in small fields, in PySCF, 4 runs (1 to 4 atoms): 20 to 894 s each on 4 vCPUs (AMD EPYC, Intel Xeon).", "ωB97X-D3(BJ) relaxations of a cation, with its vibrations, and its single points in four functionals and with spin–orbit coupling, in PySCF, 4 runs (1 to 4 atoms): 10 to 843 s each on 4 vCPUs (AMD EPYC).", "ωB97X-D3(BJ) relaxations of an anion, with its vibrations, and its single points in four functionals and with spin–orbit coupling, in PySCF, 4 runs (1 to 4 atoms): 13 to 988 s each on 4 vCPUs (AMD EPYC, Intel Xeon).", "CCSD(T) in a quadruple-zeta basis, in PySCF, 6 runs (1 atoms): 6 to 10 s each on 4 vCPUs (AMD EPYC)."]}